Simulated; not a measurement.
{"material": "amorphous SiO₂/largely crystalline HfO₂ with an oxide layer of 50% B and 50% Mg", "family": "dipole layers between amorphous silica and largely crystalline hafnia", "design": {"dopant": "Mg", "codopant": "B", "share": 50}, "added_cations_1e14_per_cm2": {"B": 3.63, "Mg": 3.63}, "method": "Learned potentials made this structure. NEP89 quenched the two films, and PET-MAD relaxed them, and then, with every mass set to 25 u, melted the middle of the stack at 5000 K, held it at 3200 K for 4.5 ps, cooled it to 1400 K in 9 ps and then to 100 K, and relaxed it. r²SCAN at 500 eV (PAW, Γ point, dipole correction) then relaxed it for up to 12 steps, towards 0.12 eV/Å. Atoms tagged 0 stayed where the potentials put them, and those tagged 2 moved as one body. The undoped stacks' and crystalline oxides' values were calculated beforehand in the DFT code, with the same PAW files. A threshold shift is the vacuum step of a blank, which is the same stack with a layer of HfO₂, less this stack's.", "check_against_measurements": "This method missed its check: for six elements, differences between mean shifts were 0.32 V off, where 0.25 was allowed and predicting no change gives 0.44. That supports a large change's direction, and not its size. The other quantities are unchecked.", "limits": "There is no silicon channel, gate metal or fixed charge, and the layer was put at the interface by hand. The potentials have no explicit long-range electrostatics. PET-MAD's energies favour large dipoles more than r²SCAN's do, so it probably exaggerates differences between layers. The slab's free faces can set its gap. The melt's height is fixed by an assumed volume for each oxide, which the added thickness mostly repeats.", "note": "This is one small glass. Its step scatters from glass to glass by 0.6 to 1.2 V, depending on the layer, so only the mean of many is a prediction. A state's shares are as the DFT code divides it among the atoms, and another division would give other shares.", "zero_of_the_shifts": "The blank only adds HfO₂ to HfO₂, which should shift nothing, yet its vacuum step lies 0.26 ± 0.05 V from that of the stack with no layer, for an unknown cause. So the zero of these shifts is unsure by about that much, and those from the blank were mostly more negative than the measured ones. This layer's mean shift is negative from the blank and positive from the stack with no layer, so the calculation doesn't show which way it moves a threshold.", "threshold_shift_of_all_cells_V": {"mean": -0.23, "standard_error": 0.079, "cells": 127, "mean_from_the_stack_with_no_layer": 0.039}, "r2SCAN": {"vacuum_step_hafnia_less_silica_eV": -2.672, "slab_gap_eV": 3.599, "highest_filled_state_shares": {"Si": 0.02, "O": 0.93, "Hf": 0.0, "Mg": 0.03, "B": 0.03}, "lowest_empty_state_shares": {"Si": 0.0, "O": 0.4, "Hf": 0.59, "Mg": 0.0, "B": 0.01}, "threshold_shift_V": 0.27, "largest_force_left_eV_per_angstrom": 0.076, "dopants": {"B": {"effective_coordination_number": 2.91, "oxygen_bond_angstrom": 1.375, "share_of_its_oxygens_on_Si": 0.33, "share_of_its_oxygens_on_Hf": 0.58}, "Mg": {"effective_coordination_number": 4.13, "oxygen_bond_angstrom": 2.039, "share_of_its_oxygens_on_Si": 0.47, "share_of_its_oxygens_on_Hf": 0.67}}, "Si_O_Si_bridges": 40, "oxygens_on_one_Si": 16, "O_O_bonds": 0}, "structure_from_the_learned_potentials": {"cell_angstrom": [10.5, 10.5, 28.0], "elements": "Si O O O O O Si Si Si O O Si O O O O Si O Si O O Si Si O O O Si O O Si O O Si Si O Si O Si O O Si Si Si O O O O O Si O O O O O O O O O Si O O O Si O Si O Si O O O Si O Hf Hf Hf O O O O O O O O O O O O Hf Hf Hf O O Hf Hf Hf O Hf Hf O Hf Hf O O O O O Hf O O O Hf Hf O Hf O O O Hf O Hf O O O O O O O O Hf O O O O O O Hf Hf Hf O Hf O O O O Mg O B O Mg O O O Mg O Mg O B B O O B O", "tags": "111000101110100101011000000101000111100011001001010100101011011010010101222211222112211111121122212121211122111121112212211112222212212122211122111111111111111111", "positions_angstrom": [[7.911, 5.268, 11.101], [8.874, 5.0, 9.819], [4.048, 0.355, 9.472], [1.648, 9.165, 5.584], [3.771, 7.743, 5.206], [7.476, 1.032, 5.847], [1.406, 3.01, 12.993], [8.667, 5.42, 8.26], [9.694, 3.64, 15.117], [1.39, 1.602, 12.195], [6.476, 4.45, 11.049], [5.131, 8.196, 5.993], [10.494, 3.166, 13.8], [7.151, 5.95, 8.14], [3.136, 3.356, 7.149], [8.532, 4.766, 12.513], [9.757, 3.975, 6.238], [4.665, 5.269, 12.87], [4.71, 3.02, 7.121], [3.131, 6.012, 10.943], [1.973, 4.314, 9.316], [0.182, 9.459, 6.2], [2.316, 7.725, 5.902], [6.136, 0.165, 7.869], [9.752, 8.157, 5.862], [8.655, 4.036, 7.426], [6.038, 0.501, 6.309], [1.945, 9.836, 10.857], [9.465, 2.635, 5.432], [2.613, 4.489, 10.782], [4.958, 1.707, 6.183], [1.26, 6.576, 5.483], [10.224, 6.617, 6.048], [3.519, 9.657, 10.457], [4.553, 10.31, 17.216], [5.18, 4.0, 11.986], [5.376, 7.418, 11.678], [5.891, 5.716, 7.151], [1.317, 1.88, 8.451], [0.708, 3.971, 6.955], [5.467, 1.086, 9.112], [4.054, 6.605, 12.163], [0.189, 0.71, 8.61], [9.818, 6.382, 7.619], [7.338, 7.42, 13.505], [0.458, 9.828, 7.776], [9.933, 0.17, 5.484], [5.669, 2.877, 13.012], [9.016, 1.282, 6.2], [3.908, 3.533, 11.071], [6.062, 6.858, 5.977], [10.363, 0.529, 10.207], [9.345, 1.273, 7.821], [4.539, 5.926, 8.043], [3.626, 8.18, 9.731], [2.402, 7.455, 7.512], [7.825, 6.892, 11.08], [9.585, 5.311, 5.309], [0.79, 0.235, 11.542], [2.646, 3.25, 14.026], [4.741, 8.423, 7.564], [4.252, 9.867, 11.885], [2.565, 7.406, 16.172], [5.104, 2.772, 8.666], [6.89, 7.882, 11.967], [5.697, 9.625, 5.486], [1.774, 3.389, 8.02], [1.454, 4.183, 11.874], [5.662, 4.224, 6.551], [3.227, 7.55, 13.132], [3.788, 7.325, 8.319], [6.477, 0.96, 10.365], [4.391, 4.496, 22.354], [7.891, 9.748, 22.372], [6.141, 1.831, 21.258], [7.891, 0.716, 20.98], [2.678, 7.406, 19.279], [7.332, 7.476, 16.763], [6.142, 8.454, 22.742], [4.392, 3.242, 20.769], [7.895, 8.497, 20.787], [4.392, 4.448, 18.658], [7.17, 4.767, 17.742], [6.139, 5.643, 22.787], [6.138, 0.397, 22.794], [6.312, 9.698, 18.874], [7.792, 10.08, 16.728], [3.943, 9.311, 13.755], [4.267, 8.686, 18.666], [3.007, 4.233, 15.811], [9.395, 8.602, 14.403], [4.391, 0.715, 20.972], [5.51, 5.736, 17.583], [0.86, 3.034, 18.461], [4.39, 9.75, 22.369], [0.89, 0.716, 20.973], [0.891, 4.497, 22.36], [8.121, 3.411, 18.721], [4.393, 8.495, 20.786], [7.446, 8.661, 15.179], [7.889, 4.495, 22.358], [0.08, 9.934, 12.788], [2.641, 0.4, 22.79], [3.514, 2.303, 16.367], [9.787, 9.653, 18.19], [9.602, 1.894, 19.028], [2.642, 7.085, 21.267], [9.637, 3.204, 22.733], [9.843, 4.444, 18.592], [10.203, 2.863, 16.419], [6.246, 0.755, 17.595], [0.911, 8.459, 18.728], [9.644, 8.456, 22.743], [7.923, 8.465, 18.487], [7.927, 2.101, 17.011], [10.219, 0.192, 15.102], [7.892, 5.971, 20.974], [9.64, 1.834, 21.262], [4.01, 7.351, 17.08], [9.642, 7.087, 21.268], [2.643, 5.644, 22.787], [2.46, 9.686, 18.27], [1.674, 4.445, 17.323], [9.586, 7.308, 19.095], [6.314, 2.069, 19.095], [2.642, 3.204, 22.725], [0.886, 3.243, 20.776], [9.642, 0.399, 22.794], [2.641, 1.833, 21.256], [7.89, 3.244, 20.772], [5.712, 9.289, 14.593], [9.641, 5.644, 22.788], [0.892, 5.968, 20.973], [3.32, 0.551, 14.477], [0.891, 8.494, 20.786], [9.71, 0.779, 16.953], [0.891, 9.75, 22.368], [6.142, 7.086, 21.266], [6.14, 3.202, 22.727], [2.789, 0.441, 16.468], [2.849, 2.632, 19.209], [6.147, 1.81, 15.611], [4.392, 5.969, 20.969], [2.641, 8.456, 22.74], [8.992, 6.296, 13.724], [1.141, 1.202, 17.449], [10.088, 9.762, 14.075], [1.142, 7.36, 17.051], [4.507, 2.101, 14.424], [2.635, 8.887, 15.495], [9.67, 5.25, 15.317], [4.844, 4.856, 15.96], [7.665, 2.86, 12.82], [7.121, 9.415, 11.564], [0.048, 5.677, 17.163], [7.852, 1.048, 12.302], [7.163, 0.327, 11.431], [7.339, 2.38, 15.751], [2.431, 6.1, 15.28], [8.113, 3.056, 14.825], [3.913, 3.484, 19.413], [5.996, 7.201, 19.075]]}, "structure_after_r2SCAN": {"cell_angstrom": [10.5, 10.5, 28.0], "elements": "Si O O O O O Si Si Si O O Si O O O O Si O Si O O Si Si O O O Si O O Si O O Si Si O Si O Si O O Si Si Si O O O O O Si O O O O O O O O O Si O O O Si O Si O Si O O O Si O Hf Hf Hf O O O O O O O O O O O O Hf Hf Hf O O Hf Hf Hf O Hf Hf O Hf Hf O O O O O Hf O O O Hf Hf O Hf O O O Hf O Hf O O O O O O O O Hf O O O O O O Hf Hf Hf O Hf O O O O Mg O B O Mg O O O Mg O Mg O B B O O B O", "tags": "111000101110100101011000000101000111100011001001010100101011011010010101222211222112211111121122212121211122111121112212211112222212212122211122111111111111111111", "positions_angstrom": [[7.926, 5.3, 11.025], [8.922, 4.978, 9.797], [4.026, 0.402, 9.382], [1.648, 9.165, 5.584], [3.771, 7.743, 5.206], [7.476, 1.032, 5.847], [1.365, 3.048, 12.891], [8.667, 5.42, 8.26], [9.629, 3.712, 14.987], [1.32, 1.624, 12.14], [6.489, 4.49, 10.927], [5.131, 8.196, 5.993], [10.472, 3.224, 13.71], [7.151, 5.95, 8.14], [3.136, 3.356, 7.149], [8.513, 4.823, 12.453], [9.757, 3.975, 6.238], [4.687, 5.332, 12.73], [4.71, 3.02, 7.121], [3.105, 6.054, 10.838], [1.932, 4.364, 9.268], [0.182, 9.459, 6.2], [2.316, 7.725, 5.902], [6.136, 0.165, 7.869], [9.752, 8.157, 5.862], [8.655, 4.036, 7.426], [6.038, 0.501, 6.309], [1.982, 9.895, 10.831], [9.465, 2.635, 5.432], [2.587, 4.535, 10.712], [4.958, 1.707, 6.183], [1.26, 6.576, 5.483], [10.224, 6.617, 6.048], [3.53, 9.706, 10.367], [4.517, 10.29, 16.974], [5.183, 4.056, 11.849], [5.394, 7.433, 11.468], [5.891, 5.716, 7.151], [1.317, 1.88, 8.451], [0.708, 3.971, 6.955], [5.466, 1.111, 9.078], [4.073, 6.657, 12.008], [0.189, 0.71, 8.61], [9.818, 6.382, 7.619], [7.284, 7.431, 13.335], [0.458, 9.828, 7.776], [9.933, 0.17, 5.484], [5.665, 2.917, 12.854], [9.016, 1.282, 6.2], [3.885, 3.583, 10.98], [6.062, 6.858, 5.977], [10.332, 0.513, 10.187], [9.345, 1.273, 7.821], [4.539, 5.926, 8.043], [3.603, 8.214, 9.703], [2.402, 7.455, 7.512], [7.865, 6.925, 10.938], [9.585, 5.311, 5.309], [0.781, 0.236, 11.487], [2.629, 3.278, 13.889], [4.741, 8.423, 7.564], [4.347, 9.919, 11.747], [2.551, 7.408, 15.899], [5.104, 2.772, 8.666], [6.894, 7.905, 11.788], [5.697, 9.625, 5.486], [1.774, 3.389, 8.02], [1.421, 4.225, 11.788], [5.662, 4.224, 6.551], [3.257, 7.61, 12.974], [3.788, 7.325, 8.319], [6.464, 1.013, 10.343], [4.39, 4.482, 22.056], [7.89, 9.734, 22.074], [6.14, 1.817, 20.959], [7.89, 0.702, 20.681], [2.663, 7.401, 18.985], [7.216, 7.426, 16.516], [6.141, 8.44, 22.443], [4.391, 3.229, 20.471], [7.894, 8.484, 20.488], [4.437, 4.447, 18.346], [7.206, 4.718, 17.396], [6.138, 5.629, 22.488], [6.136, 0.383, 22.495], [6.28, 9.68, 18.626], [7.786, 10.02, 16.538], [3.942, 9.376, 13.582], [4.253, 8.672, 18.375], [3.01, 4.263, 15.64], [9.399, 8.502, 14.249], [4.39, 0.701, 20.674], [5.59, 5.756, 17.241], [0.852, 3.065, 18.201], [4.389, 9.736, 22.07], [0.889, 0.703, 20.674], [0.89, 4.483, 22.061], [8.129, 3.391, 18.436], [4.392, 8.481, 20.487], [7.398, 8.654, 14.973], [7.888, 4.482, 22.059], [0.099, 9.855, 12.681], [2.64, 0.386, 22.492], [3.546, 2.315, 16.175], [9.758, 9.667, 18.025], [9.59, 1.878, 18.771], [2.641, 7.072, 20.968], [9.636, 3.19, 22.434], [9.822, 4.444, 18.448], [10.107, 2.91, 16.292], [6.206, 0.726, 17.345], [0.915, 8.486, 18.439], [9.643, 8.442, 22.444], [7.89, 8.452, 18.23], [7.888, 2.034, 16.779], [10.202, 0.11, 14.961], [7.89, 5.957, 20.676], [9.639, 1.82, 20.963], [4.005, 7.344, 16.798], [9.641, 7.073, 20.969], [2.642, 5.63, 22.489], [2.445, 9.717, 18.046], [1.631, 4.51, 17.111], [9.584, 7.259, 18.757], [6.284, 2.055, 18.827], [2.641, 3.19, 22.426], [0.885, 3.23, 20.477], [9.641, 0.385, 22.495], [2.64, 1.819, 20.957], [7.889, 3.23, 20.474], [5.692, 9.354, 14.452], [9.64, 5.63, 22.489], [0.891, 5.955, 20.675], [3.271, 0.608, 14.259], [0.89, 8.48, 20.487], [9.68, 0.767, 16.774], [0.89, 9.737, 22.07], [6.14, 7.072, 20.967], [6.139, 3.188, 22.428], [2.762, 0.475, 16.239], [2.853, 2.65, 18.911], [6.138, 1.76, 15.357], [4.391, 5.955, 20.67], [2.64, 8.442, 22.441], [9.027, 6.392, 13.603], [1.115, 1.226, 17.192], [10.093, 9.673, 13.945], [1.132, 7.38, 16.777], [4.496, 2.141, 14.229], [2.613, 8.914, 15.278], [9.622, 5.313, 15.205], [4.867, 4.857, 15.672], [7.645, 2.887, 12.668], [7.153, 9.435, 11.424], [-0.054, 5.763, 17.074], [7.866, 1.043, 12.26], [7.172, 0.348, 11.365], [7.31, 2.359, 15.528], [2.442, 6.096, 15.014], [8.072, 3.106, 14.659], [3.934, 3.489, 19.099], [6.009, 7.177, 18.81]]}, "run_times": ["melt and quench of 2 cells with the learned potential PET-MAD, 64 runs (162 atoms): 2,674 to 4,575 s each on 4 vCPUs (AMD EPYC, Intel Xeon).", "r²SCAN relaxation, 128 runs (162 atoms): 99 to 1,332 s each on 16 vCPUs (AMD EPYC, Intel Xeon).", "HSE06 single point, 4 runs (162 atoms): 365 to 832 s each on 16 vCPUs (AMD EPYC, Intel Xeon)."]}